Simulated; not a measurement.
{"formula": "BaAu2SnBi", "space_group": "I-4m2", "property": "Mössbauer parameters", "of": {"nucleus": "197Au"}, "method": {"name": "r²SCAN+rVV10", "program": "dft", "known_error": "Those of linear gold(I) were 11 to 38% too small, and those of square-planar gold(III) up to 1.9 mm/s off, most of all where the measured one is near zero."}, "notes": ["Spin–orbit coupling is left out, which can move the gradients at and beside Au, Sn and Bi. In our tests it moved some heavy elements' by next to nothing, and Bi's in Bi₂Se₃ by over half.", "The line was fitted to shifts from −1.47 to +2.45 mm/s, so one outside that range may be further off."], "structure": {"cell": {"a": 4.757, "c": 12.08}, "sites": [["Ba", "2a", 0, 0, 0], ["Au", "4e", 0, 0, 0.3881], ["Sn", "2c", 0, 0.5, 0.25], ["Bi", "2d", 0, 0.5, 0.75]], "relaxed_in": "r²SCAN+rVV10", "starting_structure": "a calculated one from the Alexandria database"}, "values": {"sites": {"Au": {"isomer_shift_mm_per_s": null, "quadrupole_splitting_mm_per_s": -1.59, "Vzz_1e21_V_per_m2": -15.0, "asymmetry": 0.02, "Vzz_axis": "along c (towards a neighbouring Au)"}}}, "ground_state": {"method": "r²SCAN+rVV10", "program": "dft", "energy_above_hull_meV_per_atom": 68, "magnetic_order": "none"}, "notes_on_the_results": {"notes": ["The parameters are for atoms at rest. Velocities are for the γ ray of 77.3 keV. The splitting has the sign of eQVzz, for the ground level's tabulated quadrupole moment Q of +547 mb (Stone, IAEA, INDC(NDS)-0833, 2021).", "At Au the isomer shift comes out as +3.29 mm/s.", "By Löwdin's projections in the DFT code, Au's d orbitals hold 9.67 electrons, and dxy + dx²−y² − (dxz + dyz)/2 − dz² is −0.02, with z along the axis of Vzz. These counts move charge from anions to cations, so they compare only between sites with like neighbours, and to about 0.03 electron. A positive imbalance makes Vzz more positive, but uneven p orbitals, which aren't counted, often outweigh it.", "The isomer shift is against a source in Pt, from the density at the nucleus by a straight line that is fitted to the measured shifts of 12 sites. It misses those by nearly a fifth of their range, so the shift isn't given as a value.", "The remaining notes are on the crystal's structure and ground state.", "The crystal lies 68 meV per atom above another structure of this formula, one built by analogy with a form of BaPt₂SnBi, in space group P2_1/m."]}, "run_times": {"this_property": ["r²SCAN+rVV10 single point with electric field gradients (5 atoms, 3,087 k-points): 93 s on 4 vCPUs (Intel Xeon).", "r²SCAN+rVV10 single point with electric field gradients on a coarser k-mesh as a check (5 atoms, 1,600 k-points): 25 s on 4 vCPUs (Intel Xeon).", "r²SCAN+rVV10 single point (5 atoms, 864 k-points): 59 s on 4 vCPUs (Intel Xeon).", "Together these used 12 vCPU-minutes."]}}